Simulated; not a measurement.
{"material": "amorphous Sb₃₀Si₁₅Se₅₅", "nominal_atomic_percent": {"Sb": 30.0, "Se": 55.0, "Si": 15.0}, "how_its_cells_were_made": "A learned potential (a NEP) cooled 6 melts of about 100 atoms (starting temperature 1200 K) at 0.7 K/ps, under 0.3 GPa, and another, PET-MAD, annealed them. VASP, in r²SCAN+rVV10 without spin, then relaxed each glass's atoms and volume at 0 K. The melts were cooled under a load, which was chosen to bring six trial glasses near their measured densities. So fast a quench leaves more disorder than a real glass has, and the composition may really crystallise or unmix.", "cell": "Number 1 of 6. One cell's values scatter about the glass's.", "atoms_in_the_cell": {"Sb": 30, "Se": 55, "Si": 15}, "structure": {"method": "A learned potential's quench, last relaxed in r²SCAN+rVV10 by our DFT code.", "cubic_cell_side_angstrom": 14.576, "positions_angstrom": {"Sb": [[5.99, 12.23, 11.96], [2.43, 12.94, 0.45], [5.37, 13.44, 0.03], [4.21, 9.93, 12.02], [1.95, 9.51, 10.18], [7.42, 5.76, 10.13], [1.3, 5.66, 10.94], [9.47, 0.2, 5.11], [9.59, 8.3, 3.29], [13.15, 9.72, 12.75], [1.87, 2.39, 1.65], [4.31, 3.3, 12.4], [13.31, 1.15, 13.96], [5.44, 7.97, 4.79], [5.52, 8.95, 9.61], [7.73, 0.07, 2.79], [11.35, 3.37, 7.22], [7.49, 3.15, 0.05], [3.44, 12.2, 5.39], [14.26, 11.26, 10.62], [12.66, 10.44, 1.99], [11.6, 6.7, 12.7], [13.78, 5.63, 14.2], [3.05, 1.53, 4.23], [7.14, 4.17, 2.8], [6.02, 10.87, 4.82], [9.28, 0.32, 10.99], [12.49, 3.43, 0.97], [10.98, 14.29, 0.53], [0.31, 0.05, 1.53]], "Se": [[0.97, 0.37, 5.35], [4.07, 7.98, 0.64], [3.42, 3.81, 8.33], [10.42, 5.86, 2.88], [13.48, 12.23, 7.33], [7.81, 2.49, 11.02], [4.59, 14.17, 6.75], [12.83, 9.29, 9.52], [8.02, 8.25, 10.11], [13.36, 8.14, 2.97], [11.34, 1.9, 10.93], [5.21, 11.09, 1.35], [0.73, 9.2, 6.07], [0.52, 6.36, 8.55], [12.43, 1.89, 5.36], [8.84, 7.43, 5.65], [8.14, 14.38, 7.32], [6.32, 1.96, 3.87], [9.99, 12.22, 5.08], [3.59, 7.41, 6.71], [1.59, 14.4, 9.15], [11.68, 9.46, 6.04], [4.72, 14.26, 10.54], [9.17, 3.67, 5.75], [13.85, 11.95, 3.78], [11.06, 11.44, 12.76], [6.65, 5.32, 7.65], [7.13, 10.71, 7.18], [6.52, 5.5, 13.82], [14.5, 10.65, 0.2], [13.58, 4.63, 11.77], [2.27, 10.09, 2.89], [1.12, 7.89, 12.21], [7.22, 8.09, 2.14], [10.05, 4.57, 13.27], [1.94, 6.65, 3.46], [1.03, 4.17, 5.52], [10.04, 11.58, 8.9], [8.9, 14.38, 13.53], [5.16, 1.91, 14.43], [9.04, 11.33, 1.43], [9.98, 5.23, 9.62], [2.87, 4.96, 13.79], [1.67, 12.85, 12.46], [10.65, 8.28, 0.23], [12.1, 5.7, 6.34], [3.39, 11.21, 8.26], [3.84, 13.83, 3.19], [14.41, 2.67, 8.41], [2.06, 1.93, 12.3], [9.86, 1.55, 2.08], [4.39, 6.65, 10.28], [14.4, 3.62, 2.7], [7.55, 9.74, 13.29], [4.63, 4.83, 2.53]], "Si": [[11.91, 10.67, 7.97], [3.57, 8.16, 2.9], [1.27, 4.36, 7.77], [9.7, 10.22, 14.08], [9.82, 3.6, 11.21], [0.83, 8.59, 3.86], [2.48, 14.56, 11.24], [14.51, 2.23, 6.12], [4.5, 5.86, 8.1], [3.57, 13.39, 8.6], [13.6, 10.68, 5.65], [7.17, 10.09, 0.98], [8.83, 12.23, 7.03], [10.15, 5.64, 5.16], [4.6, 5.78, 0.46]]}}, "density": {"method": "The volume that VASP's r²SCAN+rVV10 gave after the learned potential's quench.", "known_error": "It was about 4% under the measured density in 32 chalcogenide glasses and films.", "g_per_cm3": 4.51}, "thermal_conductivity": {"method": "Calculated by the harmonic theory of Allen and Feldman, in r²SCAN+rVV10 without spin, by our plane-wave PAW DFT code. That relaxed the cell's atoms again at its volume, to 0.003 eV/Å, and found its force constants by perturbation theory, at 300 eV and Γ. They were interpolated to 4×4×4 wavevectors, with the long-ranged forces of the Born charges. A mode's diffusivity sums its couplings to the others by the heat flux, and we gave that sum's delta function a Gaussian's standard deviation of 0.4 meV, which is four spacings of the lower half of the modes. The modes have Bose–Einstein statistics, and the structure is frozen at every temperature. Anharmonicity, the long free paths of sound waves, any electrons' heat and a film's interfaces are left out.", "known_error": "It usually reads low, and it failed its check on changes. For about 35 chalcogenide glasses and films at room temperature, it gave a median of about 0.75 of the measured value, and 0.6 to 1.15 for eight in ten. Most bulk selenides read about 0.7, as did Ge₂Sb₂Te₅, the best-measured film, while one laboratory's films and two Te-rich glasses mostly read high. It followed the changes among bulk Ge–Ga–Se glasses, but among like tellurides it did worse than assuming none. Other temperatures are unchecked, and many such glasses soften or crystallise below 600 K.", "at_300_k_w_per_m_k": 0.145, "along_x_y_and_z_at_300_k_w_per_m_k": [0.153, 0.13, 0.15], "by_temperature_w_per_m_k": {"100 K": 0.129, "150 K": 0.137, "200 K": 0.141, "250 K": 0.143, "300 K": 0.145, "400 K": 0.146, "500 K": 0.147, "600 K": 0.147}}, "dielectric_response": {"method": "Perturbation theory in r²SCAN+rVV10 by our DFT code, on one shifted k-point, with the ions' part from the harmonic modes at Γ. One soft mode can dominate that part in a cell.", "known_error": "These weren't checked against measurements, and defect levels in a quenched cell's gap can inflate them. In 99 chalcogenide cells the electronic constant was a median 6% above that of a method in VASP, and the static one 9%.", "electronic_dielectric_constant": 8.35, "static_dielectric_constant": 14.7, "mean_born_charges_e": {"Sb": 1.79, "Se": -1.66, "Si": 2.49}}, "run_times": ["r²SCAN+rVV10 relaxation, perturbation theory with a field and Allen–Feldman sums in our DFT code (100 atoms): 1,014 s on 16 vCPUs (AMD EPYC)."]}